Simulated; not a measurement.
{"formula": "Cu2BeSiSe4", "space_group": "I-42m", "property": "Seebeck coefficient against doping and temperature", "of": {"carriers": "electrons"}, "method": {"name": "Boltzmann equation at a constant relaxation time, on HSE06's bands with spin–orbit coupling, as our own script fitted them to its levels and r²SCAN's", "program": "The DFT code and BoltzTraP2 26.3.1", "known_error": "In our tests on 16 doped crystals with gaps under 1 eV in r²SCAN, it missed 66 measured coefficients by 20 μV/K in the median, and nine in ten by under 70."}, "notes": ["BoltzTraP2 interpolated the bands from 172 k-points that symmetry leaves distinct, and misses further points near the edges by about 1 meV.", "Each mass is that of one parabolic band with as many electrons and the same conductivity or Seebeck coefficient.", "The values without an axis are for grains of all orientations side by side.", "While one sign of carrier conducts, the coefficient depends on how the relaxation time changes with energy, and not on its length. The second set of values has scattering in proportion to the density of states, which in doped crystals missed measurements by more, nearly always falling short, and sometimes had the wrong sign.", "Doping only moves the Fermi level in the static crystal's bands, which is crude at 10²¹ per cm³. Phonon drag and polarons are left out, and whether the crystal can be so doped or so heated isn't calculated.", "The remaining notes are on the crystal's structure and ground state.", "Another structure of this formula, one from our own calculations in space group I-4, lies 34 meV per atom below the crystal.", "r²SCAN puts Cu's and Ag's filled d levels too high, so such a compound's gap is typically 0.6 to 1.1 eV too narrow, and can close."], "caution": "Some of these results are doubtful; see the notes after them.", "values": {"net_doping_per_cm3": [1e+18, 1e+19, 1e+20, 1e+21], "seebeck_coefficient_microvolt_per_K": {"300 K": [-438, -247, -94, -34], "600 K": [-542, -346, -168, -77], "900 K": [-613, -416, -231, -115]}, "seebeck_coefficient_with_scattering_by_density_of_states_microvolt_per_K": {"300 K": [-374, -186, -49, 8], "600 K": [-469, -274, -100, 0], "900 K": [-527, -330, -145, -21]}, "seebeck_coefficient_by_axis_microvolt_per_K": {"a": {"300 K": [-440, -249, -97, -36], "600 K": [-546, -350, -173, -81], "900 K": [-620, -423, -238, -121]}, "c": {"300 K": [-432, -241, -83, -12], "600 K": [-521, -324, -140, -32], "900 K": [-573, -375, -185, -52]}}, "conductivity_over_relaxation_time_1e18_per_ohm_m_s": {"300 K": [0.078, 0.77, 7.2, 44], "600 K": [0.07, 0.7, 6.5, 44], "900 K": [0.061, 0.61, 5.8, 42]}, "conductivity_over_relaxation_time_by_axis_1e18_per_ohm_m_s": {"a": {"300 K": [0.094, 0.93, 8.8, 60], "600 K": [0.087, 0.86, 8.2, 60], "900 K": [0.078, 0.77, 7.4, 58]}, "c": {"300 K": [0.046, 0.46, 3.9, 11], "600 K": [0.038, 0.37, 3.2, 11], "900 K": [0.029, 0.28, 2.5, 11]}}, "undoped_seebeck_coefficient_microvolt_per_K": {"900 K": -269}, "undoped_seebeck_coefficient_with_scattering_by_density_of_states_microvolt_per_K": {"900 K": -452}, "undoped_seebeck_coefficient_by_axis_microvolt_per_K": {"a": {"900 K": -389}, "c": {"900 K": 152}}, "undoped_conductivity_over_relaxation_time_1e18_per_ohm_m_s": {"900 K": 0.00027}, "undoped_conductivity_over_relaxation_time_by_axis_1e18_per_ohm_m_s": {"a": {"900 K": 0.00031}, "c": {"900 K": 0.00018}}, "undoped_carriers_of_each_sign_per_cm3": {"900 K": 2800000000000000.0}, "fermi_level_above_the_conduction_band_bottom_eV": {"300 K": [-0.06, 0.0, 0.11, 0.37], "600 K": [-0.19, -0.07, 0.08, 0.35], "900 K": [-0.35, -0.17, 0.03, 0.32]}, "conductivity_mass_in_electron_masses": {"300 K": [0.36, 0.36, 0.39, 0.65], "600 K": [0.4, 0.4, 0.43, 0.65], "900 K": [0.46, 0.46, 0.49, 0.66]}, "seebeck_mass_in_electron_masses": {"300 K": [0.65, 0.66, 0.72, 1.1], "600 K": [0.73, 0.73, 0.78, 1.3], "900 K": [0.84, 0.84, 0.9, 1.4]}, "highest_power_factor_over_relaxation_time_1e10_W_per_m_K2_s": {"300 K": 6.6, "600 K": 26, "900 K": 56}, "doping_at_that_power_factor_per_cm3": {"300 K": 6e+19, "600 K": 1e+21, "900 K": 1e+21}, "seebeck_coefficient_at_that_power_factor_microvolt_per_K": {"300 K": -123, "600 K": -77, "900 K": -115}, "with_a_coefficient_of_at_least_100_microvolt_per_K": {"highest_power_factor_over_relaxation_time_1e10_W_per_m_K2_s": {"600 K": 19}, "doping_at_that_power_factor_per_cm3": {"600 K": 2e+20}, "seebeck_coefficient_at_that_power_factor_microvolt_per_K": {"600 K": -120}}, "gap_of_these_bands_eV": 1.63}, "structure": {"cell": {"a": 5.312, "c": 11.176}, "sites": [["Cu", "4d", 0, 0.5, 0.25], ["Be", "2a", 0, 0, 0], ["Si", "2b", 0, 0, 0.5], ["Se", "8i", 0.247, 0.247, 0.1187]], "relaxed_in": "r²SCAN", "starting_structure": "a calculated one, made by putting other elements into a structure from the Materials Project or the Crystallography Open Database and relaxing it with the learned potential PET-OMat"}, "ground_state": {"method": "r²SCAN", "program": "dft", "energy_above_hull_meV_per_atom": 37, "magnetic_order": "none"}, "notes_on_the_results": {"notes": ["The bands are r²SCAN's, corrected by a fit to HSE06's own levels at 38 k-points. Near the edges the fit misses a point that is left out of it by about 4 meV, on average.", "The bands have a gap of 1.63 eV, against a gap of 0.95 eV in r²SCAN with spin–orbit coupling.", "Within 0.3 eV of their bottom, the conduction bands have minima at the zone-boundary point k = (0.5, 0.5, 0) (2 valleys) and at Γ (one valley, 0.04 eV higher). Here k is in the reciprocal axes of the conventional cell. Valleys with a barrier of under 15 meV between them count as one.", "The undoped values hang on the gap, and the coefficient above all on the assumption that electrons and holes have the same relaxation time. At 900 K they hold only for a perfect crystal, since a real one's defects can outnumber so few carriers. At 900 K the coefficient can be tens of μV/K off, since the sums count no state over 18 kT from the Fermi level. At 300 and 600 K the gap is too wide for the sums to give them.", "The highest power factor is sought among the dopings of 10¹⁷ to 10²¹ per cm³ that give the coefficient the carriers' own sign, and leave the Fermi level within 0.5 eV of the gap. At 600 and 900 K it is still rising at one of those limits. At 600 K its coefficient is under 100 μV/K in size, so the carriers' own conduction of heat would leave a poor thermoelectric."]}, "run_times": {"this_property": ["r²SCAN+SOC single point with band energies, 3 runs (8 atoms, 75 k-points): from 12 s (bands at 30 k-points) to 26 s (bands at 112 k-points) on 16 vCPUs (AMD EPYC), summing to 56 s.", "r²SCAN+SOC single point with band energies, 3 runs (8 atoms, 75 k-points): from 15 s (bands at 3 k-points) to 19 s (bands at 8 k-points) on 4 vCPUs (AMD EPYC), summing to 50 s.", "Gaussian-process model of a hybrid's correction to the bands, 3 runs: 1 to 2 s each on 4 vCPUs (AMD EPYC), summing to 5 s.", "HSE06+SOC single point with band energies, 2 runs (8 atoms, 32 k-points, light settings): 1.7 min (bands at 12 k-points) and 2.1 min (bands at 18 k-points) on 16 vCPUs (AMD EPYC).", "BoltzTraP2, band interpolation and Boltzmann transport (8 atoms, 14 bands, 172 irreducible k-points): 9 s on 4 vCPUs (AMD EPYC).", "BoltzTraP2, band interpolation and search for valleys (8 atoms, 14 bands, 172 irreducible k-points): 4 s on 4 vCPUs (AMD EPYC).", "Together these used 80 vCPU-minutes."]}}